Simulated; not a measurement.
{"formula": "C7H14N2O4", "space_group": "P-1", "property": "band gap under pressure", "method": {"name": "r²SCAN+rVV10, from cells of slightly less and more volume with the shape and atoms relaxed, at 0 K", "program": "dft", "known_error": "In our tests of r²SCAN on nine mostly stiff crystals without moments, the gap's dE/d ln V was on average 1.0 eV from the measured one and its dE/dP 7 meV per GPa, though a soft crystal's error per GPa can be many times that."}, "notes": ["Its molecules, chains or layers are only weakly bound to one another, so the modulus, and any slope per GPa, is rough.", "The remaining notes are on the crystal's structure and ground state.", "In a crystal of molecules, the gap in r²SCAN+rVV10 was typically 35 to 45% narrower than by G₀W₀ in our tests."], "values": {"gap_slope_with_pressure_meV_per_GPa": 76.4, "gap_slope_with_log_volume_eV": -1.14, "least_direct_gap_slope_with_log_volume_eV": -1.18, "hydrostatic_bulk_modulus_GPa": 14.9}, "structure": {"cell": {"a": 7.296, "b": 8.163, "c": 8.73, "alpha": 114.78, "beta": 105.09, "gamma": 94.34}, "sites": [["C", "2i", 0.0194, 0.2191, 0.3693], ["C", "2i", 0.0244, 0.7358, 0.3763], ["C", "2i", 0.168, 0.3558, 0.5041], ["C", "2i", 0.2569, 0.5164, 0.8401], ["C", "2i", 0.2785, 0.9764, 0.6462], ["C", "2i", 0.3651, 0.9516, 0.1885], ["C", "2i", 0.445, 0.9065, 0.7283], ["H", "2i", 0.0123, 0.8444, 0.7731], ["H", "2i", -0.0129, 0.1834, 0.9736], ["H", "2i", 0.0869, 0.7498, 0.2817], ["H", "2i", 0.1889, 0.1438, 0.0283], ["H", "2i", 0.2081, 0.6462, 0.8744], ["H", "2i", 0.2419, 0.4636, 0.9327], ["H", "2i", 0.2506, 0.0957, 0.7493], ["H", "2i", 0.2914, 0.4354, 0.5019], ["H", "2i", 0.2686, 0.4353, 0.2022], ["H", "2i", 0.3122, 0.014, 0.5493], ["H", "2i", 0.3724, 0.6403, 0.2871], ["H", "2i", 0.4067, 0.5362, 0.8415], ["H", "2i", 0.4152, 0.8735, 0.8296], ["H", "2i", 0.4642, 0.78, 0.6253], ["O", "2i", 0.1249, 0.2353, 0.0017], ["O", "2i", 0.2347, 0.958, 0.0638], ["O", "2i", 0.3452, 0.8377, 0.2471], ["O", "2i", 0.3681, 0.5323, 0.3082], ["N", "2i", 0.0981, 0.8359, 0.5528], ["N", "2i", 0.1375, 0.3806, 0.6609]], "relaxed_in": "r²SCAN+rVV10", "starting_structure": "a measured one from the Crystallography Open Database"}, "ground_state": {"method": "r²SCAN+rVV10", "program": "dft", "energy_above_hull_meV_per_atom": 138, "band_gap_eV": 4.78, "magnetic_order": "none"}, "notes_on_the_results": {"notes": ["With 2% less and more volume (steps of 0.02 in ln V), and the shape and atoms relaxed, the pressure changes by +0.32 and −0.28 GPa, which is a bulk modulus of 14.9 GPa. Each 1% of volume changes a by 0.24%, b by 0.53% and c by 0.29%, and the angles too.", "The r²SCAN+rVV10 gap changes by +23 meV when squeezed and by −23 meV when stretched, so dE/d ln V is −1.14 eV and dE/dP is 76.4 meV per GPa.", "The least direct gap changes by +24 meV when squeezed and by −24 meV when stretched, so its dE/d ln V is −1.18 eV and its dE/dP is 79.4 meV per GPa.", "The remaining notes are on the crystal's structure and ground state.", "Its volume ends 6% smaller than in the measured structure from which it began. The calculation leaves out thermal and zero-point expansion."]}, "run_times": {"this_property": ["r²SCAN+rVV10 relaxation in a fixed cell, 11 runs (54 atoms, 96 k-points): from 23 s (1 step) to 93 s (5 steps) on 16 vCPUs, summing to 10 min.", "r²SCAN+rVV10 single point with band energies, 3 runs (54 atoms, 36 k-points, bands at 54 k-points): 11 to 28 s each on 16 vCPUs, summing to 53 s.", "Together these used 3.0 vCPU-hours."]}}